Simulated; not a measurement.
{"material": "amorphous Si₆₉P₂₁Sr₁₀ oxide", "nominal_atomic_percent": {"O": 66.72, "P": 6.99, "Si": 22.96, "Sr": 3.33}, "how_its_cells_were_made": "The learned potential PET-MAD-S 1.6 cooled 6 melts of about 101 atoms (starting temperature 4000 to 4500 K) at 88 to 98 K/ps, with its pressure corrected to DFT's, to 45% of their starting temperature, and then to 300 K in a few ps. VASP, in r²SCAN+rVV10 without spin, then relaxed each glass's atoms and volume at 0 K. Springs kept the hot anions from pairing. So fast a quench leaves more disorder than a real glass has, and the composition may really crystallise or unmix.", "cell": "Number 4 of 6. One cell's values scatter about the glass's.", "atoms_in_the_cell": {"O": 65, "P": 6, "Si": 23, "Sr": 4}, "structure": {"method": "A learned potential's quench, last relaxed in r²SCAN+rVV10 by our DFT code.", "cubic_cell_side_angstrom": 11.144, "positions_angstrom": {"O": [[7.14, 8.78, 7.44], [1.43, 3.2, 10.32], [8.73, 0.66, 0.67], [5.55, 0.24, 3.13], [6.27, 10.86, 0.66], [8.92, 8.74, 2.88], [9.57, 6.42, 2.26], [1.96, 7.69, 1.27], [2.01, 5.5, 11.07], [1.25, 1.5, 4.26], [9.25, 2.61, 10.39], [4.16, 6.82, 0.09], [6.52, 6.62, 9.92], [6.68, 2.37, 0.68], [7.13, 0.75, 9.7], [7.99, 1.94, 3.52], [10.24, 0.33, 3.37], [4.67, 5.05, 9.16], [3.52, 10.45, 4.47], [4.2, 10.92, 9.56], [0.09, 7.77, 3.55], [4.29, 8.14, 7.88], [9.15, 7.97, 5.89], [3.45, 1.72, 3.18], [2.45, 3.67, 4.55], [7.23, 6.82, 3.31], [8.24, 4.57, 3.94], [4.66, 1.43, 5.39], [0.94, 10.11, 4.78], [8.84, 10.64, 6.38], [0.54, 7.82, 10.13], [6.3, 1.29, 7.31], [10.81, 6.08, 5.93], [10.3, 2.95, 2.96], [2.91, 1.02, 0.35], [11.1, 0.68, 7.22], [3.13, 5.72, 2.45], [6.66, 3.27, 8.93], [9.7, 1.85, 5.41], [11.12, 5.21, 9.63], [10.62, 8.48, 1.2], [7.76, 4.82, 1.4], [6.23, 8.97, 2.38], [10.34, 0.29, 9.89], [1.93, 7.22, 7.95], [4.7, 3.38, 7.21], [3.91, 10.02, 1.54], [4.16, 2.42, 9.65], [11.08, 4.38, 0.83], [10.42, 7.58, 7.94], [2.41, 11.01, 6.77], [2.61, 8.46, 5.93], [1.56, 10.92, 2.35], [1.63, 2.96, 2.24], [5.43, 4.61, 0.4], [0.9, 9.64, 8.28], [7.2, 9.16, 4.81], [8.64, 5.97, 7.35], [3.64, 6.28, 6.33], [1.92, 0.97, 9.03], [1.59, 9.91, 0.07], [6.03, 3.59, 2.89], [6.61, 3.21, 5.46], [10.98, 1.64, 0.8], [8.75, 1.8, 7.8]], "P": [[9.78, 6.78, 6.73], [2.21, 2.56, 3.62], [3.19, 7.51, 7.07], [0.88, 4.53, 10.6], [9.88, 1.31, 10.85], [10.17, 7.86, 2.55]], "Si": [[5.55, 2.33, 6.33], [0.11, 2.99, 1.64], [4.96, 3.49, 8.81], [7.22, 0.94, 0.18], [6.43, 3.81, 1.33], [9.58, 1.76, 3.81], [4.31, 0.64, 4.06], [7.21, 3.3, 3.98], [2.37, 10.03, 5.53], [8.08, 9.2, 6.23], [7.3, 1.79, 8.48], [9.6, 0.9, 6.73], [0.92, 8.49, 0.38], [0.67, 8.09, 8.57], [3.31, 1.03, 9.88], [7.37, 8.45, 3.39], [2.52, 10.79, 1.06], [1.25, 0.04, 7.94], [5.44, 10.3, 1.93], [0.67, 0.07, 3.64], [5.24, 5.87, 10.5], [8.21, 5.65, 2.74], [2.87, 6.35, 1.05]], "Sr": [[5.83, 9.38, 9.4], [6.17, 6.47, 7.33], [8.8, 4.94, 9.76], [1.82, 6.04, 4.46]]}}, "density": {"method": "The volume that VASP's r²SCAN+rVV10 gave after the learned potential's quench.", "known_error": "It was 4% from the measured density (root mean square) in 45 oxide glasses and dense films.", "g_per_cm3": 2.67}, "thermal_conductivity": {"method": "Calculated by the harmonic theory of Allen and Feldman, in r²SCAN+rVV10 without spin, by our plane-wave PAW DFT code. That relaxed the cell's atoms again at its volume, to 0.003 eV/Å, and found its force constants by perturbation theory, at 500 eV and Γ. They were interpolated to 4×4×4 wavevectors, with the long-ranged forces of the Born charges. A mode's diffusivity sums its couplings to the others by the heat flux, and we gave that sum's delta function a Gaussian's standard deviation of 1.5 meV, which is four spacings of the lower half of the modes. The modes have Bose–Einstein statistics, and the structure is frozen at every temperature. Anharmonicity, the long free paths of sound waves, any electrons' heat and a film's interfaces are left out.", "known_error": "It usually reads low, and it failed its check on films. For about 55 bulk oxide glasses at room temperature, it gave a median 0.8 of the measured value, and 0.65 to 1.1 for eight in ten. About a quarter of those were measured as diffusivities, which we multiplied by our own heat capacities. For 19 oxide and nitride films the median was 0.8 too, but that range was 0.5 to 1.6, and it predicted the changes between one laboratory's films no better than assuming none. In–Zn and In–Ga–Zn oxides read 0.45 to 0.75, and no oxide of Hf or Zr could be checked. Other temperatures are nearly unchecked, and the cold values can be much lower still, as Si₃N₄'s was at 100 K.", "at_300_k_w_per_m_k": 0.74, "along_x_y_and_z_at_300_k_w_per_m_k": [0.825, 0.581, 0.812], "by_temperature_w_per_m_k": {"100 K": 0.389, "150 K": 0.523, "200 K": 0.617, "250 K": 0.686, "300 K": 0.74, "400 K": 0.815, "500 K": 0.863, "600 K": 0.895}}, "dielectric_response": {"method": "Perturbation theory in r²SCAN+rVV10 by our DFT code, on a shifted 2×2×2 mesh, with the ions' part from the harmonic modes at Γ. One soft mode can dominate that part in a cell.", "known_error": "These weren't themselves checked against measurements. In 356 oxide cells both constants were a median 2% above those of a method in VASP, whose static constant erred by about 25% against measured oxides. That one was 1.6 to 1.8 times too high for five of nine films with much La or Zr, and only 0.4 to 0.6 of the four highest measured constants, those of Nb₂O₅, SrTa₂O₆, LaLuO₃ and a bismuth borate.", "electronic_dielectric_constant": 2.33, "static_dielectric_constant": 5.24, "mean_born_charges_e": {"O": -1.61, "P": 3.35, "Si": 3.25, "Sr": 2.46}}, "run_times": ["r²SCAN+rVV10 relaxation, perturbation theory with a field and Allen–Feldman sums in our DFT code (98 atoms): 430 s on 16 vCPUs (AMD EPYC)."]}